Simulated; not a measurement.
{"formula": "K2CdSb(SH)S3", "space_group": "P-1", "property": "surface energy and band edges", "of": {"face": "(0 1 0)", "termination": "K, with K at 0.24 Å and S at 0.33 Å beneath it as cut"}, "method": {"name": "r²SCAN+rVV10 on a slab, with HSE06 for the band edges that are marked so", "program": "dft", "known_error": "In our tests on ten faces, ionisation energies were on average 0.4 eV off in HSE06 and 0.8 in r²SCAN, and up to 1.1 and 1.7 too low (MgO), and seven faces' affinities 0.3 and 0.4 eV off on average, and up to 0.9 and 1.2; the surface energy is untested."}, "notes": ["The cut breaks 15.9 K–S (3.26 to 3.47 Å) bonds per nm², for the two new faces together.", "The slab is bare and stoichiometric. A learned potential (PET-OMat) chose its cut and starting positions, from which r²SCAN+rVV10 relaxed it, with its middle held. A reconstruction may have been missed.", "The values leave out spin–orbit coupling.", "The remaining notes are on the crystal's structure and ground state.", "The gap in r²SCAN+rVV10 is typically 20 to 30% too narrow, by our tests."], "values": {"surface_energy_J_per_m2": 0.27, "ionisation_energy_eV": 4.57, "electron_affinity_eV": 1.51, "ionisation_energy_hse06_eV": 4.9, "electron_affinity_hse06_eV": 1.29, "gap_at_face_eV": 3.06, "tensile_surface_stress_averaged_over_directions_N_per_m": 0.1, "outer_atoms_move_out_from_slab_middle_A": {"K": -0.14}}, "structure": {"cell": {"a": 7.195, "b": 7.477, "c": 8.756, "alpha": 77.16, "beta": 88.62, "gamma": 87.39}, "sites": [["K", "2i", 0.203, 0.1533, 0.0564], ["K", "2i", 0.2613, 0.8798, 0.5741], ["Cd", "2i", 0.2591, 0.6157, 0.2042], ["Sb", "2i", 0.2605, 0.3786, 0.6146], ["H", "2i", 0.3842, 0.6365, 0.8766], ["S", "2i", 0.0012, 0.1841, 0.7065], ["S", "2i", 0.2064, 0.602, 0.9217], ["S", "2i", 0.3133, 0.2923, 0.362], ["S", "2i", 0.4892, 0.1658, 0.7631]], "relaxed_in": "r²SCAN+rVV10", "starting_structure": "a calculated one from the Open Quantum Materials Database", "slab": {"atoms": 54, "thickness_A": 21.9, "surface_cell": {"a": 7.2, "b": 8.76, "gamma": 91.4}}}, "ground_state": {"method": "r²SCAN+rVV10", "program": "dft", "energy_above_hull_meV_per_atom": 0, "magnetic_order": "none"}, "run_times": {"this_property": ["The learned potential PET-OMat, first guess at the structure, which DFT may not use (18 atoms): 12 s on 4 vCPUs (AMD EPYC).", "The learned potential PET-OMat, screening and relaxations of candidate slabs, 3 runs (at most 128 atoms): from 83 s (1 face) to 13 min (16 faces) on 16 vCPUs, summing to 16 min.", "r²SCAN+rVV10 relaxation in a fixed cell, 10 runs (cell with vacuum): from 28 s (36 atoms, 6 k-points, 6 steps) to 46 s (36 atoms, 9 k-points, 6 steps) on 16 vCPUs (AMD EPYC), summing to 6.1 min.", "r²SCAN+rVV10 single point, 18 runs: from 6 s (18 atoms, 24 k-points) to 30 s (54 atoms, 9 k-points, cell with vacuum) on 16 vCPUs (AMD EPYC), summing to 4.8 min.", "r²SCAN+rVV10 single point with band energies, 5 runs (54 atoms, cell with vacuum): from 44 s (6 k-points, bands at 17 k-points) to 53 s (9 k-points, bands at 20 k-points) on 16 vCPUs (AMD EPYC), summing to 4.0 min.", "r²SCAN+rVV10 single point with band energies (18 atoms, 18 k-points, bands at 1 k-point): 15 s on 4 vCPUs (AMD EPYC).", "HSE06 single point with band energies (18 atoms, 18 k-points, bands at 4 k-points): 24 s on 16 vCPUs (AMD EPYC).", "HSE06 single point, 5 runs (36 atoms, 4 k-points, cell with vacuum): 46 to 57 s each on 16 vCPUs (AMD EPYC), summing to 4.2 min.", "Together these used 9.4 vCPU-hours.", "These runs were for 5 cuts of its faces together."]}}